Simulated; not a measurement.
{"formula": "CrRhAl2", "space_group": "Fm-3m", "property": "Bader charges", "method": {"name": "r²SCAN, with Bader's analysis of the density", "program": "our DFT code", "known_error": "In our tests on over 100 crystals, our DFT code's and VASP's mean charges of an element differed by 0.01 e in the median, and by about 0.3 e at most, in perchlorates, where our DFT code's match a calculation with all the electrons."}, "notes": ["A Bader charge is not an oxidation state: in a salt it's usually smaller, and in an alloy it also counts how the atoms share the space.", "Our own script averages the atoms' charges, and gives any maximum of the density on a bond between two like atoms of a non-metal or metalloid to those atoms.", "Electrons between the atoms, as in an electride, count as an atom's unless the density has a maximum there.", "The remaining notes are on the crystal's structure and ground state.", "r²SCAN puts the magnetic metals Cr, Fe and Co too low in energy beside many of their compounds, so one that has been made can seem unstable, most of all where that element is among its competing phases.", "r²SCAN can give a metal moments that are too large, or that the real one lacks, and can choose the wrong order."], "structure": {"cell": {"a": 6.03}, "sites": [["Cr", "4a", 0, 0, 0], ["Rh", "4b", 0.5, 0.5, 0.5], ["Al", "8c", 0.25, 0.25, 0.25]], "relaxed_in": "r²SCAN", "starting_structure": "a calculated one from the Alexandria database"}, "values": {"mean_charges_e": {"Cr": 0.06, "Rh": -3.29, "Al": 1.62}, "mean_basin_volumes_Å3": {"Cr": 13.6, "Rh": 27.0, "Al": 7.1}}, "ground_state": {"method": "r²SCAN", "program": "our DFT code", "energy_above_hull_meV_per_atom": 26, "magnetic_order": "ferromagnetic"}, "run_times": {"this_property": ["Our DFT code, r²SCAN single point with Bader charges (4 atoms, 16×16×16 k-mesh, spin-polarised): 15 s on 4 vCPUs (AMD EPYC)."]}}